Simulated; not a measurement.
{"formula": "KInAs2O7", "space_group": "P-1", "property": "Bader charges", "method": {"name": "r²SCAN, with Bader's analysis of the density", "program": "our DFT code", "known_error": "In our tests on over 100 crystals, our DFT code's and VASP's mean charges of an element differed by 0.01 e in the median, and by about 0.3 e at most, in perchlorates, where our DFT code's match a calculation with all the electrons."}, "notes": ["Sites are numbered by element in the order of the structure's list, and are given only where an element's atoms differ by 0.05 e or more.", "A Bader charge is not an oxidation state: in a salt it's usually smaller, and in an alloy it also counts how the atoms share the space.", "Our own script averages the atoms' charges, and gives any maximum of the density on a bond between two like atoms of a non-metal or metalloid to those atoms.", "The remaining notes are on the crystal's structure and ground state.", "The gap in r²SCAN is typically 20 to 30% too narrow, by our tests."], "values": {"mean_charges_e": {"K": 0.9, "In": 2.09, "As": 2.83, "O": -1.24}, "charges_of_unlike_sites_e": {"O1": -1.25, "O2": -1.24, "O3": -1.26, "O4": -1.23, "O5": -1.25, "O6": -1.22, "O7": -1.25, "O8": -1.24, "O9": -1.24, "O10": -1.2, "O11": -1.24, "O12": -1.2, "O13": -1.23, "O14": -1.24}, "mean_basin_volumes_Å3": {"K": 20.6, "In": 11.6, "As": 7.9, "O": 16.5}}, "structure": {"cell": {"a": 7.729, "b": 8.57, "c": 10.51, "alpha": 88.49, "beta": 89.78, "gamma": 73.97}, "sites": [["K", "2i", 0.1547, 0.457, 0.1759], ["K", "2i", 0.1819, 0.9399, 0.3234], ["In", "2i", 0.2338, 0.7391, 0.908], ["In", "2i", 0.2349, 0.2301, 0.6008], ["As", "2i", 0.1227, 0.6687, 0.6062], ["As", "2i", 0.1617, 0.1482, 0.927], ["As", "2i", 0.4396, 0.3262, 0.8533], ["As", "2i", 0.4513, 0.7943, 0.6348], ["O", "2i", 0.0116, 0.2913, 0.0057], ["O", "2i", 0.0118, 0.7817, 0.4841], ["O", "2i", 0.0674, 0.7803, 0.7373], ["O", "2i", 0.0941, 0.4844, 0.6229], ["O", "2i", 0.1097, 0.1664, 0.772], ["O", "2i", 0.1922, 0.9651, -0.0051], ["O", "2i", 0.2683, 0.4923, 0.8648], ["O", "2i", 0.3345, 0.2661, 0.4144], ["O", "2i", 0.3323, 0.97, 0.5688], ["O", "2i", 0.3522, 0.6473, 0.5755], ["O", "2i", 0.366, 0.6553, 0.0907], ["O", "2i", 0.3731, 0.1839, 0.9516], ["O", "2i", 0.4543, 0.7734, 0.7939], ["O", "2i", 0.4658, 0.2484, 0.7069]], "relaxed_in": "r²SCAN", "starting_structure": "a calculated one from the Materials Cloud three-dimensional crystals database, as copied in the data set Massive Atomic Diversity"}, "ground_state": {"method": "r²SCAN", "program": "our DFT code", "energy_above_hull_meV_per_atom": 0, "magnetic_order": "none"}, "notes_on_the_results": {"notes": ["The basins leave out 2% of the cell, where the density is under 0.001 electrons per bohr³."]}, "run_times": {"this_property": ["Our DFT code, r²SCAN single point with Bader charges (44 atoms, 60 k-points): 34 s on 16 vCPUs (AMD EPYC)."]}}